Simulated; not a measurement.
{"formula": "K2TlNbO4", "space_group": "Fmm2", "property": "effective masses", "method": {"name": "r²SCAN without spin–orbit coupling or phonons, as the bare bands' conductivity masses, averaged over each edge's carriers at 300 K", "program": "The DFT code and BoltzTraP2 26.3.1", "known_error": "Without spin–orbit coupling, masses in compounds of Tl, Pb, Bi, Po or At can be far off, and in our tests on two lead chalcogenides were about four times the measured ones or more."}, "notes": ["A carrier's mass is the harmonic mean over directions.", "The distance to the next band is the least at one k-point, among the states within 0.1 eV of the edge.", "Spin–orbit coupling on its heavy atoms can change the masses markedly.", "Coordinates of k are in the reciprocal axes of the conventional cell.", "The remaining notes are on the crystal's structure and ground state.", "In a wide-gap oxide of Ti, V, Nb, Ta, Mo or W, the gap in r²SCAN is typically 0 to 15% below the measured edge of absorption, by our tests.", "With spin–orbit coupling a gap in r²SCAN is usually too narrow, so it needn't be nearer the real one than the gap without."], "structure": {"cell": {"a": 7.421, "b": 8.495, "c": 10.918}, "sites": [["K", "8b", 0.25, 0.25, 0], ["Tl", "4a", 0, 0, 0.2266], ["Nb", "4a", 0, 0, 0.7578], ["O", "8c", 0, 0.1772, 0.6604], ["O", "8d", 0.2064, 0, 0.8566]], "relaxed_in": "r²SCAN", "starting_structure": "a calculated one from the Alexandria database"}, "values": {"electron_mass_mₑ": 2.3, "electron_masses_by_direction_mₑ": {"along c": 1.6, "along b": 2.4, "along a": 4.1}, "electron_density_of_states_mass_mₑ": 2.8, "effective_density_of_conduction_states_at_300_K_per_cm3": 1.2e+20, "conduction_bottom_at": "zone-boundary point k = (0, 0, 1)", "distance_to_the_next_conduction_band_eV": 1.01, "hole_mass_mₑ": 2.1, "hole_masses_by_direction_mₑ": {"along b": 1.3, "along c": 2.8, "along a": 3.0}, "hole_density_of_states_mass_mₑ": 2.2, "effective_density_of_valence_states_at_300_K_per_cm3": 7.9e+19, "valence_top_at": "zone-boundary point k = (1, 0, 0)", "distance_to_the_next_valence_band_eV": 0.88}, "ground_state": {"method": "r²SCAN", "program": "dft", "energy_above_hull_meV_per_atom": 71, "magnetic_order": "none"}, "run_times": {"this_property": ["r²SCAN single point with band energies (8 atoms, 4×4×4 k-mesh, bands at 62 k-points): 16 s on 4 vCPUs (Intel Xeon).", "r²SCAN single point with band energies, 4 runs (8 atoms, 4×4×4 k-mesh): from 4 s (bands at 261 k-points) to 30 s (bands at 320 k-points) on 16 vCPUs, summing to 57 s.", "BoltzTraP2, band interpolation and Boltzmann transport (8 atoms, 2 bands, 570 irreducible k-points): 6 s on 4 vCPUs (AMD EPYC).", "Together these used 17 vCPU-minutes."]}}